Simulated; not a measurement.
{"formula": "MgV2Te2O10", "space_group": "P-1", "property": "relaxed structure and formation energy", "method": {"name": "r²SCAN", "program": "dft", "known_error": "On oxides and halides in our tests, it missed measured formation enthalpies by 0.07 eV per atom and volumes by 1% on average. Its competing phases and elements may have used any of our builds. Put on one zero, their energies agreed within 0.13 meV per atom in nine of ten, but about one magnetic run in fifty ended in another state."}, "notes": ["A learned potential took the relaxation's first steps, and DFT finished it. No distortion of lower symmetry was looked for, except any that an order of spins or orbitals brings, so the crystal may be unstable against one.", "The values with spin–orbit coupling rest on a further run, with no atom moved. All the others leave it out.", "The hull is built from a list of measured and predicted phases of these elements, in the same method. Most of those were relaxed by a learned potential and then loosely by DFT, which in a few left the potential's cell as it was.", "In our tests the cohesive energies of 22 transition metals missed by 0.4 eV per atom on average, and a compound carries its elements' errors in proportion.", "A label such as O1 counts that element's sites, in the structure's order.", "The formation energy is relative to hcp Mg, bcc V, trigonal Te and O₂ molecules.", "Our list of phases has no other structure of this formula, so none was compared.", "In our tests on thirteen oxides of pentavalent V, the gap in r²SCAN was from 13% narrower than the measured one to 30% wider, and more often wider."], "values": {"formation_energy_eV_per_atom": -2.031, "energy_above_hull_meV_per_atom": 0, "cohesive_energy_eV_per_atom": 4.96, "band_gap_eV": 2.21, "gap_is_direct": false, "least_direct_gap_eV": 2.33, "density_g_per_cm3": 4.95, "volume_Å3_per_atom": 12.12, "magnetic_order": "none", "formation_energy_with_spin_orbit_eV_per_atom": -2.023, "band_gap_with_spin_orbit_eV": 2.21, "least_direct_gap_with_spin_orbit_eV": 2.33, "dimensions_of_bonding": 3, "is_polar": false, "nearest_neighbours_Å": {"V–O": 1.64, "Te–O": 1.9, "Mg–O": 2.06}, "neighbours": {"Mg": "6 O (2 at 2.06, 2 at 2.09 and 2 at 2.15 Å) [MgO₆ octahedron, angles 84 to 96°]", "V": "6 O (5 at 1.64 to 2.01 and 1 at 2.38 Å) [VO₆ octahedron, uneven bonds, angles 74 to 105°]", "Te": "4 O (2 at 1.90, 1 at 2.00 and 1 at 2.28 Å)", "O1": "2 V at 1.70 and 2.38 Å and 1 Mg at 2.06 Å", "O2": "1 V at 1.85 Å and 1 Te at 1.90 Å (V–O–Te 134°)", "O3": "2 Te at 1.90 and 2.28 Å and 1 Mg at 2.15 Å", "O4": "1 V at 1.64 Å and 1 Mg at 2.09 Å", "O5": "2 V at 1.99 and 2.01 Å and 1 Te at 2.00 Å"}, "shortest_distances_of_other_pairs_Å": {"V–V": 3.19, "Mg–V": 3.35}, "lowest_mixture_of_other_formulas": [{"formula": "MgV2O6", "space_group": "C2/c", "share_of_atoms": 0.6, "formation_energy_eV_per_atom": -2.676, "structure_is_by_analogy": true}, {"formula": "TeO2", "space_group": "P4_32_12", "share_of_atoms": 0.4, "formation_energy_eV_per_atom": -1.056, "structure_is_from": "the Materials Project"}], "energy_above_that_mixture_meV_per_atom": -3}, "structure": {"cell": {"a": 4.825, "b": 6.377, "c": 6.604, "alpha": 84.57, "beta": 69.7, "gamma": 72.53}, "sites": [["Mg", "1a", 0, 0, 0], ["V", "2i", 0.3579, 0.8892, 0.3682], ["Te", "2i", 0.2834, 0.4092, 0.2224], ["O", "2i", 0.0477, 0.0277, 0.2938], ["O", "2i", 0.2864, 0.6171, 0.4089], ["O", "2i", 0.2986, 0.6696, 0.9606], ["O", "2i", 0.3481, 0.1531, 0.8585], ["O", "2i", 0.4048, 0.1762, 0.4249]], "relaxed_in": "r²SCAN", "before_relaxation": {"source": "a calculated one from the Open Quantum Materials Database", "space_group": "P-1", "cell": {"a": 4.764, "b": 6.314, "c": 6.457, "alpha": 84.83, "beta": 68.66, "gamma": 72.89}, "sites": [["Mg", "1a", 0, 0, 0], ["V", "2i", 0.3477, 0.8841, 0.3814], ["Te", "2i", 0.2623, 0.4068, 0.2133], ["O", "2i", 0.0318, 0.0334, 0.2976], ["O", "2i", 0.2643, 0.6127, 0.4181], ["O", "2i", 0.2934, 0.6653, 0.9618], ["O", "2i", 0.3465, 0.1657, 0.8646], ["O", "2i", 0.4015, 0.1761, 0.4236]]}}, "notes_on_the_results": {"notes": ["Through its 6 O, Mg shares corners with 6 V and 4 Te. Through its 6 O, V shares edges with 2 V, and corners with 3 Mg and 3 Te. Through its 4 O, Te shares an edge with 1 Te, and corners with 2 Mg and 3 V.", "The MgV₂O₆ in the mixture lies 13 meV per atom below a measured form, which is in space group C2/m (COD 1522587).", "The relaxed crystal is itself among the listed phases, one built by analogy with a form of NiV₂Te₂O₁₀.", "No moments survive from a start with parallel spins.", "The band gap is indirect, from the zone-boundary point k = (0.5, 0, 0) to a point near k = (0.1, −0.1, 0.17). The least direct gap lies at a point near k = (0.18, 0.06, 0.04). Here k is in the reciprocal axes of the conventional cell."]}, "run_times": {"relaxation_and_ground_state": ["The learned potential PET-OMat, first guess at the structure, which DFT may not use (15 atoms): 11 s on 4 vCPUs (AMD EPYC).", "r²SCAN single point, 2 runs (15 atoms): 9 s (60 k-points, spin-polarised) and 11 s (240 k-points) on 16 vCPUs (Intel Xeon).", "r²SCAN single point (15 atoms, 36 k-points): 5 s on 4 vCPUs (AMD EPYC).", "r²SCAN relaxation (15 atoms, 60 k-points, 10 steps): 15 s on 16 vCPUs (Intel Xeon).", "r²SCAN single point with band energies, 2 runs (15 atoms, 60 k-points): 9 s (bands at 98 k-points) and 15 s (bands at 196 k-points) on 16 vCPUs (Intel Xeon).", "r²SCAN single point with band energies (15 atoms, 60 k-points, bands at 30 k-points): 8 s on 4 vCPUs (AMD EPYC).", "r²SCAN+SOC single point with band energies (15 atoms, 36 k-points, bands at 15 k-points): 10 s on 16 vCPUs (Intel Xeon).", "Together these used 20 vCPU-minutes."]}}